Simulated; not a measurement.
{"formula": "Ba4HfTi3O12", "space_group": "I4mm", "property": "dielectric response", "method": {"name": "r²SCAN perturbation theory, at 0 K", "program": "dft", "known_error": "In our tests against measurements, in r²SCAN, electronic permittivities over 5, in transition metals' compounds, were typically 16% too high (12 crystals)."}, "notes": ["The indices and the reflectance, at normal incidence, hold well below the gap and above the vibrations, and the polarisability is by Clausius and Mossotti's relation. A single permittivity is a mean over directions, and the single index and the reflectance follow from the mean electronic permittivity. The principal indices are listed lowest first, and the birefringence is their spread.", "Tensors have x along a and y in the plane of a and b, and a Born tensor is that of the atom at its site's listed position, with a row for each direction of the field. An element's sites are numbered in the structure's order.", "The listed frequencies are harmonic, at Γ and transverse, with each degenerate set given once, and a negative one is imaginary. Stability away from Γ wasn't calculated.", "The values leave out spin–orbit coupling.", "The remaining notes are on the crystal's structure and ground state.", "The gap in r²SCAN is typically 20 to 30% too narrow, by our tests."], "values": {"static_permittivity": null, "electronic_permittivity": 5.25, "ionic_permittivity": null, "refractive_index": 2.29, "principal_refractive_indices": [2.237, 2.318, 2.318], "birefringence": 0.081, "reflectance_below_the_gap": 0.154, "electronic_polarisability_Å3_per_formula_unit": 37.2, "static_permittivity_tensor": null, "electronic_permittivity_tensor": [[5.37, 0, 0], [0, 5.37, 0], [0, 0, 5.0]], "born_charges_e": [{"site": "Ba", "mean": 2.75, "tensor": [[2.73, -0.04, 0.13], [-0.04, 2.73, 0.13], [0.11, 0.11, 2.79]]}, {"site": "Hf", "mean": 6.41, "tensor": [[6.43, 0, 0], [0, 6.43, 0], [0, 0, 6.36]]}, {"site": "Ti1", "mean": 6.71, "tensor": [[7.0, 0, 0], [0, 7.0, 0], [0, 0, 6.13]]}, {"site": "Ti2", "mean": 6.13, "tensor": [[6.87, 0, 0], [0, 6.13, 0], [0, 0, 5.39]]}, {"site": "O1", "mean": -3.04, "tensor": [[-2.13, 0, 0], [0, -2.13, 0], [0, 0, -4.87]]}, {"site": "O2", "mean": -3.07, "tensor": [[-2.09, 0, 0], [0, -2.09, 0], [0, 0, -5.01]]}, {"site": "O3", "mean": -2.74, "tensor": [[-1.93, 0, 0], [0, -1.89, 0], [0, 0, -4.4]]}, {"site": "O4", "mean": -3.14, "tensor": [[-5.49, 0, 0.11], [0, -2.01, 0], [0.09, 0, -1.92]]}, {"site": "O5", "mean": -3.06, "tensor": [[-5.01, 0, 0.13], [0, -2.14, 0], [0.16, 0, -2.02]]}], "infrared_active_frequencies_cm-1": [-229, 95, 102, 106, 137, 150, 158, 172, 186, 252, 262, 266, 282, 301, 328, 344, 383, 393, 408, 433, 452, 461, 471, 494, 538, 712, 773], "permittivity_that_each_adds": null, "other_optical_frequencies_cm-1": [95, 97, 100, 112, 182, 226, 276, 331, 338, 350, 426, 464, 596, 775], "highest_polar_longitudinal_frequency_cm-1": 773}, "structure": {"cell": {"a": 8.061, "c": 8.185}, "sites": [["Ba", "8c", 0.2493, 0.2493, 0], ["Hf", "2a", 0, 0, 0.2527], ["Ti", "2a", 0, 0, 0.7507], ["Ti", "4b", 0, 0.5, 0.2377], ["O", "2a", 0, 0, 0.0001], ["O", "2a", 0, 0, 0.5129], ["O", "4b", 0, 0.5, 0.0154], ["O", "8d", 0.2496, 0, 0.7557], ["O", "8d", 0.2574, 0, 0.2584]], "relaxed_in": "r²SCAN", "starting_structure": "an ordered model of a disordered alloy, made by putting other elements into a structure from the Materials Project or the Crystallography Open Database and relaxing it with the learned potential PET-OMat"}, "ground_state": {"method": "r²SCAN", "program": "dft", "energy_above_hull_meV_per_atom": 8, "magnetic_order": "none"}, "notes_on_the_results": {"notes": ["The static permittivity is too unsure to count as a result. A vibration at Γ is imaginary, at 229i cm⁻¹, so in r²SCAN the crystal would distort, unless zero-point motion or heat holds it. The ions' response holds only at a minimum. Moving the atoms along the vibration at 229i cm⁻¹ would lower the space group to Cm, or further, depending on how its components are combined. From the electrons and the real vibrations alone, the static permittivity would be 23.8 in the plane of a and b and 41.1 along c, with a mean of 29.5.", "The lowest optical vibration's kinetic energy is 58% Ti and 42% O, and the highest one's 91% O.", "By site, the lowest vibration's kinetic energy is 33% O4, 29% Ti2 and 29% Ti1."]}, "run_times": {"this_property": ["r²SCAN DFPT Γ-point phonons, permittivity and Born charges with their ground state (20 atoms, 4×4×4 k-mesh, 4×4×4 k-mesh for the density and further k-points of its own for the field's response): 52 s on 16 vCPUs (AMD EPYC)."]}}